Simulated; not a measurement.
{"formula": "TlCeCuS3", "space_group": "Cmcm", "property": "band gap", "method": {"name": "HSE06, without phonons or spin–orbit coupling, but for the values that name the coupling", "program": "dft", "known_error": "In our three tests on gaps that end in an empty f level, HSE06 without spin–orbit coupling lay 0 to 1.1 eV above the measured optical gap."}, "notes": ["The change that spin–orbit coupling makes to the gap is from HSE06 made self-consistent with it.", "Coordinates of k are in the reciprocal axes of the conventional cell.", "The remaining notes are on the crystal's structure and ground state.", "r²SCAN leaves the 4f electron of trivalent Ce at the Fermi level, which can make an insulator a metal. A partly filled 4f shell has several states in r²SCAN, and a calculation can end in one that is up to 0.1 eV per atom above the lowest."], "caution": "The crystal's structure or ground state is in some doubt; see the notes after the results.", "structure": {"cell": {"a": 4.007, "b": 13.934, "c": 10.449}, "sites": [["Tl", "4c", 0, 0.2552, 0.25], ["Ce", "4a", 0, 0, 0], ["Cu", "4c", 0, 0.5343, 0.25], ["S", "4c", 0, 0.9405, 0.25], ["S", "8f", 0, 0.3762, 0.5662]], "relaxed_in": "r²SCAN", "starting_structure": "a calculated one from the Alexandria database"}, "values": {"band_gap_eV": 1.51, "gap_type": "indirect", "valence_top_at": "Γ", "conduction_bottom_at": "zone-boundary point k = (0.5, 0.5, 0)", "least_direct_gap_eV": 1.64, "least_direct_gap_at": "Γ", "band_gap_with_spin_orbit_eV": 1.39, "least_direct_gap_with_spin_orbit_eV": 1.53}, "ground_state": {"method": "r²SCAN", "program": "dft", "energy_above_hull_meV_per_atom": 0, "band_gap_eV": 0.76, "band_gap_with_spin_orbit_eV": 0.66, "magnetic_order": "none"}, "notes_on_the_results": {"notes": ["The remaining notes are on the crystal's structure and ground state.", "Its Ce comes out tetravalent, with no moment, which is doubtful in a compound without N, O, F or Cl: in our tests Ce was trivalent in all 30 such compounds that had a gap and a measured structure, though most of their formulas ask for that. So the real crystal, if it exists, may have moments on Ce, and then a narrower gap or none, whatever the method's usual error."]}, "run_times": {"this_property": ["HSE06 single point with band energies, 2 runs (12 atoms): 61 s (20 k-points, bands at 1 k-point) and 8.0 min (81 k-points, bands at 7 k-points) on 16 vCPUs (Intel Xeon).", "HSE06+SOC single point with band energies (12 atoms, 20 k-points, bands at 1 k-point): 12 min on 16 vCPUs (Intel Xeon).", "Together these used 5.7 vCPU-hours."]}}